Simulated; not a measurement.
{"formula": "YAg4Ga2", "space_group": "Cmmm", "property": "Bader charges", "method": {"name": "r²SCAN, with Bader's analysis of the density", "program": "our DFT code", "known_error": "In our tests on over 100 crystals, our DFT code's and VASP's mean charges of an element differed by 0.01 e in the median, and by about 0.3 e at most, in perchlorates, where our DFT code's match a calculation with all the electrons."}, "notes": ["A Bader charge is not an oxidation state: in a salt it's usually smaller, and in an alloy it also counts how the atoms share the space.", "Our own script averages the atoms' charges, and gives any maximum of the density on a bond between two like atoms of a non-metal or metalloid to those atoms.", "Electrons between the atoms, as in an electride, count as an atom's unless the density has a maximum there."], "structure": {"cell": {"a": 4.18, "b": 14.866, "c": 4.262}, "sites": [["Y", "2a", 0, 0, 0], ["Ag", "4i", 0, 0.3186, 0], ["Ag", "4j", 0, 0.1835, 0.5], ["Ga", "4j", 0, 0.4196, 0.5]], "relaxed_in": "r²SCAN", "starting_structure": "a calculated one from the Alexandria database"}, "values": {"mean_charges_e": {"Y": 1.71, "Ag": -0.26, "Ga": -0.33}, "mean_basin_volumes_Å3": {"Y": 17.2, "Ag": 19.3, "Ga": 19.0}}, "ground_state": {"method": "r²SCAN", "program": "our DFT code", "energy_above_hull_meV_per_atom": 65, "magnetic_order": "none"}, "run_times": {"this_property": ["Our DFT code, r²SCAN single point with Bader charges (7 atoms, 672 k-points): 28 s on 4 vCPUs (Intel Xeon)."]}}